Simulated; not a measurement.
{"formula": "ScPd14Au", "space_group": "P4/mmm", "property": "relaxed structure and formation energy", "method": {"name": "r²SCAN", "program": "dft", "known_error": "On alloys and other crystals with few anions or none in our tests, it missed measured formation enthalpies by 0.05 eV per atom and volumes by 1.5% on average. Its competing phases and elements may have used any of our builds. Put on one zero, their energies agreed within 0.13 meV per atom in nine of ten, but about one magnetic run in fifty ended in another state."}, "notes": ["A learned potential took the relaxation's first steps, and DFT finished it. No distortion of lower symmetry was looked for, except any that an order of spins or orbitals brings, so the crystal may be unstable against one.", "The values with spin–orbit coupling rest on a further run, with no atom moved. All the others leave it out.", "The hull is built from a list of measured and predicted phases of these elements, in the same method. Most of those were relaxed by a learned potential and then loosely by DFT, which in a few left the potential's cell as it was.", "In our tests the cohesive energies of 22 transition metals missed by 0.4 eV per atom on average, and a compound carries its elements' errors in proportion.", "The states at the Fermi level are averaged over about 0.1 eV.", "A label such as Pd1 counts that element's sites, in the structure's order.", "The formation energy is relative to hcp Sc (ferromagnetic in r²SCAN, unlike the real metal; the moments lower that metal by about 40 meV per Sc atom), fcc Pd (ferromagnetic in r²SCAN, unlike the real metal; the moments lower that metal by about 10 meV per Pd atom) and fcc Au.", "Our list of phases has no other structure of this formula, so none was compared."], "structure": {"cell": {"a": 5.557, "c": 7.905}, "sites": [["Sc", "1a", 0, 0, 0], ["Pd", "1b", 0, 0, 0.5], ["Pd", "1d", 0.5, 0.5, 0.5], ["Pd", "2e", 0, 0.5, 0.5], ["Pd", "2f", 0, 0.5, 0], ["Pd", "8r", 0.2483, 0.2483, 0.2509], ["Au", "1c", 0.5, 0.5, 0]], "relaxed_in": "r²SCAN", "before_relaxation": {"source": "a calculated one from the Alexandria database", "space_group": "P4/mmm", "cell": {"a": 5.618, "c": 7.982}, "sites": [["Sc", "1a", 0, 0, 0], ["Pd", "1b", 0, 0, 0.5], ["Pd", "1d", 0.5, 0.5, 0.5], ["Pd", "2e", 0, 0.5, 0.5], ["Pd", "2f", 0, 0.5, 0], ["Pd", "8r", 0.2483, 0.2483, 0.2511], ["Au", "1c", 0.5, 0.5, 0]]}}, "values": {"formation_energy_eV_per_atom": -0.24, "energy_above_hull_meV_per_atom": 8, "cohesive_energy_eV_per_atom": 4.29, "band_gap_eV": 0.0, "states_at_fermi_level_per_eV_per_atom": 1.26, "unenhanced_sommerfeld_coefficient_mJ_per_K2_per_mol_of_atoms": 2.97, "density_g_per_cm3": 11.78, "volume_Å3_per_atom": 15.26, "magnetic_order": "none", "formation_energy_with_spin_orbit_eV_per_atom": -0.243, "band_gap_with_spin_orbit_eV": 0.0, "states_at_fermi_level_with_spin_orbit_per_eV_per_atom": 1.24, "dimensions_of_bonding": 3, "is_polar": false, "nearest_neighbours_Å": {"Pd–Pd": 2.76, "Pd–Au": 2.78, "Sc–Pd": 2.78}, "neighbours": {"Sc": "12 Pd at 2.78 Å [cuboctahedron]", "Pd1, Pd2 and Pd3": "12 Pd at 2.77 to 2.79 Å [cuboctahedron]", "Pd4": "2 Sc at 2.78 Å, 2 Au at 2.78 Å and 8 Pd at 2.79 Å [cuboctahedron]", "Pd5": "10 Pd at 2.76 to 2.80 Å, 1 Sc at 2.78 Å and 1 Au at 2.80 Å [cuboctahedron]", "Au": "12 Pd (4 at 2.78 and 8 at 2.80 Å) [cuboctahedron]"}, "shortest_distances_of_other_pairs_Å": {"Sc–Au": 3.93}, "lowest_mixture_of_other_formulas": [{"formula": "ScPd8", "space_group": "I4/mmm", "share_of_atoms": 0.562, "formation_energy_eV_per_atom": -0.417, "structure_is_from": "Alexandria"}, {"formula": "Pd3Au", "space_group": "Pm-3m", "share_of_atoms": 0.25, "formation_energy_eV_per_atom": -0.055, "structure_is_from": "the Materials Project"}, {"formula": "Pd", "share_of_atoms": 0.188}], "energy_above_that_mixture_meV_per_atom": 8}, "notes_on_the_results": {"notes": ["No lower state came from starting with parallel or opposed spins. The relaxation ended with a net 0.41 μB in its cell of 16 atoms, which counts as only a trace, so the final run had no spin."]}, "run_times": {"relaxation_and_ground_state": ["The learned potential PET-MAD, first guess at the structure, which DFT may not use (16 atoms): 13 s on 4 vCPUs (AMD EPYC).", "r²SCAN single point, 19 runs (16 atoms): from 19 s (36 k-points, spin-polarised) to 58 s (150 k-points, spin-polarised, light settings) on 4 vCPUs, summing to 11 min.", "r²SCAN single point, 3 runs: from 18 s (16 atoms, 864 k-points) to 45 s (32 atoms, 100 k-points, spin-polarised, light settings) on 16 vCPUs (Intel Xeon), summing to 87 s.", "r²SCAN relaxation, 2 runs (16 atoms, 150 k-points, spin-polarised, 4 steps): 24 to 38 s each on 16 vCPUs.", "r²SCAN single point with band energies (16 atoms, 245 k-points, bands at 100 k-points): 12 s on 16 vCPUs (AMD EPYC).", "r²SCAN single point with density of states (16 atoms, 72 k-points, 576-point k-mesh for the density of states): 8 s on 16 vCPUs (AMD EPYC).", "r²SCAN+SOC single point with density of states (16 atoms, 72 k-points, 576-point k-mesh for the density of states): 93 s on 16 vCPUs (Intel Xeon).", "Together these used 1.9 vCPU-hours."]}}